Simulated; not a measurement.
{"formula": "Ag4(SO4)Te", "space_group": "P2_13", "property": "surface energy and band edges", "of": {"face": "(1 0 0)", "termination": "2 O, with Ag at 0.12 Å beneath it as cut"}, "method": {"name": "r²SCAN on a slab, with HSE06 for the band edges that are marked so", "program": "dft", "known_error": "In our tests on ten faces, ionisation energies were on average 0.4 eV off in HSE06 and 0.8 in r²SCAN, and up to 1.1 and 1.7 too low (MgO), and seven faces' affinities 0.3 and 0.4 eV off on average, and up to 0.9 and 1.2; the surface energy is untested."}, "notes": ["The band edges are the crystal's own, and leave out the face's states in the gap.", "The cut breaks 7.9 Ag–Ag (2.81 to 2.95 Å), 7.9 Ag–O (2.39 to 2.70 Å) and 5.2 Ag–Te (2.83 Å) bonds per nm², for the two new faces together.", "The slab is bare and stoichiometric. A learned potential (PET-OMat) chose its cut and starting positions, from which r²SCAN relaxed it, with its middle held. A reconstruction may have been missed.", "The values leave out spin–orbit coupling.", "The remaining notes are on the crystal's structure and ground state.", "r²SCAN puts Cu's and Ag's filled d levels too high, so such a compound's gap is typically 0.8 to 1.5 eV too narrow, and can close."], "caution": "Some of these results are doubtful; see the notes after them.", "values": {"surface_energy_J_per_m2": 0.33, "ionisation_energy_eV": 6.39, "electron_affinity_eV": 5.13, "ionisation_energy_hse06_eV": 6.86, "electron_affinity_hse06_eV": 5.04, "gap_at_face_eV": 1.09, "filled_surface_states_above_valence_top_eV": 0.18, "tensile_surface_stress_averaged_over_directions_N_per_m": 0.4, "outer_atoms_move_out_from_slab_middle_A": {"O": {"least": -0.19, "greatest": 0.28}}}, "structure": {"cell": {"a": 8.741}, "sites": [["Ag", "4a", -0.0093, -0.0093, -0.0093], ["Ag", "12b", 0.0256, 0.0976, 0.2919], ["Te", "4a", 0.6791, 0.6791, 0.6791], ["S", "4a", 0.3737, 0.3737, 0.3737], ["O", "4a", 0.2769, 0.2769, 0.2769], ["O", "12b", 0.0395, 0.5127, 0.7799]], "relaxed_in": "r²SCAN", "starting_structure": "a calculated one from the Materials Project", "slab": {"atoms": 120, "thickness_A": 26.2, "surface_cell": {"a": 8.74, "b": 8.74, "gamma": 90.0}}}, "ground_state": {"method": "r²SCAN", "program": "dft", "energy_above_hull_meV_per_atom": 0, "magnetic_order": "none"}, "notes_on_the_results": {"notes": ["Relaxing moves Ag atoms by up to 1.9 Å, so the values are of a face that has rearranged, and may no longer end as it was cut.", "The remaining notes are on the crystal's structure and ground state.", "The crystal's relaxation moved far from the starting structure."]}, "run_times": {"this_property": ["The learned potential PET-OMat, first guess at the structure, which DFT may not use (40 atoms): 12 s on 4 vCPUs (AMD EPYC).", "The learned potential PET-OMat, screening and relaxations of candidate slabs, 4 runs: from 4.0 min (at most 128 atoms, 1 face) to 8.8 min (at most 128 atoms, 6 faces) on 16 vCPUs, summing to 22 min.", "r²SCAN relaxation in a fixed cell (80 atoms, 4 k-points, cell with vacuum, 11 steps): 7 s on one H100 GPU.", "r²SCAN relaxation in a fixed cell, 8 runs (cell with vacuum): from 65 s (80 atoms, 4 k-points, 9 steps) to 5.8 min (120 atoms, 6 k-points, 9 steps) on 16 vCPUs (AMD EPYC), summing to 23 min.", "r²SCAN single point, 13 runs: from 42 s (80 atoms, 9 k-points, cell with vacuum) to 5.2 min (160 atoms, 25 k-points, cell with vacuum) on 16 vCPUs (AMD EPYC), summing to 27 min.", "r²SCAN single point, 4 runs (40 atoms): from 27 s (3×3×3 k-mesh) to 85 s (72 k-points) on 4 vCPUs, summing to 3.5 min.", "r²SCAN single point, 2 runs: 5 s (80 atoms, 9 k-points, cell with vacuum) and 10 s (40 atoms, 325 k-points) on one H100 GPU.", "r²SCAN single point with band energies, 4 runs (cell with vacuum): from 5.0 min (120 atoms, 9 k-points, bands at 16 k-points) to 7.1 min (120 atoms, 12 k-points, bands at 14 k-points) on 16 vCPUs (AMD EPYC), summing to 25 min.", "r²SCAN single point with band energies (40 atoms, 3×3×3 k-mesh, bands at 1 k-point): 30 s on 4 vCPUs (AMD EPYC).", "HSE06 single point with band energies (40 atoms, 3×3×3 k-mesh, bands at 1 k-point): 77 s on 32 vCPUs (AMD EPYC).", "HSE06 single point (80 atoms, 4 k-points, cell with vacuum): 39 min on 32 vCPUs (AMD EPYC).", "Together these used 48 vCPU-hours and 21 s of an H100.", "These runs were for 6 cuts of its faces together."]}}